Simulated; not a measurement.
{"formula": "TiIr6Zn5", "space_group": "Cmmm", "property": "orbital make-up of the electronic states", "method": {"name": "r²SCAN, with Löwdin's projections of the states", "program": "our DFT code", "known_error": "In our tests on 61 crystals, our DFT code and VASP agreed within 0.05 eV on a centre and 1 point on a share nine times in ten, but another choice of orbitals often changes a share by 10 to 60% of itself, and typically moves a centre by 0.1 eV, or by 0.3 for an early metal's d and 0.7 for a metal's p."}, "notes": ["Our DFT code projects the states on free atoms' orbitals, made orthogonal by Löwdin's method, and our own script averages over energy, so counts and shares are approximate.", "A shell's centre is the mean energy of the middle 80% of its filled states, over all its element's atoms, and its marks are the means around their 10% and 90% points. Its count includes its share of the bonds, so a formally empty shell has one too.", "In our tests against measurement (in arXiv:1505.05245 and arXiv:2007.11150), r²SCAN put the d states of Zn and Cd 1.6 to 3.2 eV too high.", "Energies are from the Fermi level, and states are counted down to −12 eV, or −17 for Ti 3d and Zn 3d. A shell may have gaps between its marks, so its centre is a mean and needn't be a level. Weight in a distant band can pull a mark far out, and the centre too.", "Densities of states are of both spins, and are converged to about 5%, except beside narrow peaks and in dips. Those at the Fermi level are averaged over about 0.1 eV, so beside a steep edge they take in its tail.", "The rest of the states lies in shells that aren't named, such as most elements' outer s, or in no orbital, as between the atoms. Most metals' empty p shells aren't projected on, so their neighbours' counts and shares take in part of that weight.", "These states are calculated without spin–orbit coupling, which would split Ir 5d."], "structure": {"cell": {"a": 4.26, "b": 12.753, "c": 6.048}, "sites": [["Ti", "2a", 0, 0, 0], ["Ir", "4l", 0, 0.5, 0.2518], ["Ir", "8n", 0, 0.1674, 0.2504], ["Zn", "2d", 0, 0, 0.5], ["Zn", "4i", 0, 0.3339, 0], ["Zn", "4j", 0, 0.3342, 0.5]], "relaxed_in": "r²SCAN", "starting_structure": "a guess, made by putting other elements into a known structure and scaling its cell"}, "values": {"filled_shells": {"Ti 3d": {"electrons_per_atom": 2.8, "centre_eV": -2.9, "lower_mark_eV": -5.5, "upper_mark_eV": -1.0}, "Ir 5d": {"electrons_per_atom": 8.3, "centre_eV": -2.55, "lower_mark_eV": -5.6, "upper_mark_eV": -0.6}, "Zn 3d": {"electrons_per_atom": 9.9, "centre_eV": -6.91, "lower_mark_eV": -7.4, "upper_mark_eV": -5.6}}, "states_at_the_fermi_level_per_eV_per_atom": 0.37, "mean_states_per_eV_per_atom_in_ranges_from_the_fermi_level": {"−1.5 to 0 eV": 0.99, "−0.3 to 0 eV": 0.48, "0 to 0.3 eV": 0.33, "0 to 1.5 eV": 0.23}, "shares_at_the_fermi_level_percent": {"Ir 5d": 63, "Ti 3d": 7, "Zn 3d": 3, "the rest": 27}, "states_at_the_fermi_level_per_eV_per_atom_of_its_element": {"Ti 3d": 0.3, "Ir 5d": 0.47, "Zn 3d": 0.027}}, "ground_state": {"method": "r²SCAN", "program": "our DFT code", "energy_above_hull_meV_per_atom": 42, "magnetic_order": "none"}, "notes_on_the_results": {"notes": ["Within 1.5 eV of the Fermi level the density of states, per eV and atom and averaged over about 0.1 eV, is highest (1.25) at −1.40 eV. Within 1.5 eV of the Fermi level it is lowest (0.14) at +1.10 eV."]}, "run_times": {"this_property": ["Our DFT code, r²SCAN single point with density of states (12 atoms, 486 k-points, 2,816-point k-mesh for the density of states): 48 s on 16 vCPUs (Intel Xeon)."]}}